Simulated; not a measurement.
{"formula": "Pt3CuBe2", "space_group": "P4/mmm", "property": "optical response and colour of a metal", "method": {"name": "r²SCAN", "program": "dft", "known_error": "In our tests on 21 metals, its reflectance near 633 nm missed the measured one by 4 percentage points in the median, but by 19 to 28 in copper, TiN and AuAl₂, and in an earlier test by 38 in VN."}, "notes": ["The spectrum is that of independent particles, without local fields or spin–orbit coupling. The free electrons' damping isn't calculated, but taken as 0.1 eV. The transitions between bands are smeared by 0.1 eV, and their lifetimes, which would smooth peaks and dips, are left out.", "A reflectance is a flat surface's at normal incidence, and the colour is that of its mirror reflection in daylight. They and ε are means over polarisations. The film is free-standing and has that mean ε, and the sunlight is AM1.5G. The sphere is far smaller than the wavelength, and a value for a range is a mean over photon energy. The dip is the lowest clear local minimum from 390 to 750 nm, and its place is only rough.", "The lowest plasmon is taken as the first energy at which ε₁ rises through zero with an ε₂ under 2, or under 5 if that zero is sharp. The strongest peak of energy loss can lie far higher. Over 8 eV ε₁ often grazes zero, so the plasmon can be many eV wide, and another zero could have counted. Its energy hasn't been tested against measurement."], "values": {"unscreened_plasma_energy_of_free_electrons_eV": 6.36, "polarisation_of_plasmon_and_onset": "none, as they are those of the mean ε", "lowest_plasmon_eV": 22.25, "interband_onset_eV": null, "reflectance_percent": {"450 nm": 58, "550 nm": 55, "633 nm": 55, "650 nm": 55}, "permittivity_at_633_nm": {"ε1": -0.91, "ε2": 20}, "dip_in_reflectance": {"wavelength_nm": 580, "reflectance_percent": 54}, "interband_ε2": {"0.5 eV": 32, "0.75 eV": 28, "1 eV": 26, "1.25 eV": 23, "1.5 eV": 21, "2 eV": 20, "3 eV": 13, "5 eV": 5.8}, "plasmonic_quality_−ε1/ε2_at_633_nm": 0.05, "colour_CIELAB": {"L*": 79, "a*": -1, "b*": -2, "C*": 2}, "sunlight_absorbed_by_an_opaque_piece_percent": 37, "daylight_through_a_10_nm_film_percent": 21, "width_of_hyperbolic_range_eV": 0.0, "absorption_of_a_small_sphere_in_water_um2_per_um3": {"400 to 700 nm": 15, "700 to 1350 nm": 5.5}, "mean_interband_ε2_from_800_to_2500_nm": 26}, "structure": {"cell": {"a": 2.794, "c": 9.248}, "sites": [["Pt", "1a", 0, 0, 0], ["Pt", "2g", 0, 0, 0.3067], ["Cu", "1d", 0.5, 0.5, 0.5], ["Be", "2h", 0.5, 0.5, 0.1612]], "relaxed_in": "r²SCAN", "starting_structure": "a calculated one from the Open Quantum Materials Database"}, "ground_state": {"method": "r²SCAN", "program": "dft", "energy_above_hull_meV_per_atom": 0, "magnetic_order": "none"}, "notes_on_the_results": {"notes": ["The free electrons' plasma energy is 6.36 eV (6.3 across c and 6.4 along c). The mean ε₁ first rises through zero at 5.37 eV, but with an ε₂ of 5.2 that is too damped to count as a plasmon. The lowest zero that is sharp, or has little loss, is the plasmon at 22.25 eV.", "The mean ε₂ of the transitions between bands is already over 1 at 0.3 eV, the lowest energy that is looked at, so no onset is given. A clear window, in which it stays under 1 just above the plasmon, is looked for only where the plasmon lies under 5 eV.", "At 633 nm, by axis, ε is 0.37 + 23i across c and −3.5 + 15i along c.", "The absorption of a small sphere of it in water has no strong, clear peak between 0.5 and 5 eV, but rises to 76 μm² per μm³ by 5 eV. The sphere's plasmon needs ε₁ near −3.5 and a small ε₂.", "From 5.15 eV to 5.56 eV, ε₁ is negative for one polarisation and positive for another, and that is the widest of several such stretches. But to count as hyperbolic it has to be larger in size than ε₂ in both, and no such range is 0.05 eV wide. Within that stretch it comes nearest at 5.28 eV, where ε is −0.65 + 5.5i across c and 0.55 + 4.8i along c."]}, "run_times": {"this_property": ["r²SCAN single point with independent-particle optics (6 atoms, 768 k-points, 192-point k-mesh for the optics, 79 bands, k·p interpolation between the k-points): 2.1 min on 4 vCPUs (Intel Xeon)."]}}